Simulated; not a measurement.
{"formula": "Sc3Ga5O12", "space_group": "Ia-3d", "property": "lattice thermal conductivity", "of": {"temperature_K": 300}, "method": {"name": "the phonons' Boltzmann equation with three-phonon, four-phonon and isotope scattering, and wave-like tunnelling between branches, on forces from r²SCAN", "program": "The DFT code, phono3py 4.13 and FourPhonon 1.3, with our own scripts for the force constants and the isotopes' scattering", "known_error": "In our test of r²SCAN near 300 K on 7 crystals with such strongly damped phonons, it was typically a factor of 1.4 from the measured value, and mostly too low. Our tests used an earlier version of our scripts."}, "notes": ["The crystal is taken as perfectly ordered, and any mixing of its elements on one kind of site, as in a solid solution, would usually lower the conductivity, and greatly if their masses differ widely.", "The conductivity is a mean over directions, for the perfect lattice as it is at 0 K, whether or not that survives to this temperature.", "The force constants were fitted to the forces in 18 randomly displaced supercells, with Born charges found by perturbation theory with r²SCAN.", "The strongest bonds set the cubic forces' share, which says little of a loosely held atom.", "The carriers' medians are weighted by the heat that each mode carries, and that of the free path needn't be the product of the other two. These medians follow whichever modes still carry the heat, so more scattering can raise them.", "Branches are counted from the lowest at each wavevector.", "The phonons' mesh has 125 wavevectors, and a listed mode's share of the heat is that of all its equivalent wavevectors together. The modes nearest Γ also stand for the longer waves that the mesh misses, so their shares, and those of the lowest frequencies, depend on the mesh.", "Tunnelling between branches is in the conductivity, and is left out of the shares of the heat and of the medians.", "An element's sites are numbered in the order in which the structure lists them.", "Wavevectors q are in the reciprocal axes of the conventional cell.", "The remaining notes are on the crystal's structure and ground state.", "The gap in r²SCAN is typically 20 to 30% too narrow, by our tests."], "caution": "Some of these results are doubtful; see the notes after them.", "values": {"conductivity_W_per_m_K": null, "isotopically_pure_conductivity_W_per_m_K": null, "conductivity_in_100_nm_grains_W_per_m_K": 2.3, "frequency_below_which_heat_is_carried_in_100_nm_grains_cm-1": {"50%": 59, "90%": 231}, "percent_of_heat_by_the_lowest_three_branches_in_100_nm_grains": 63, "lattice_thermal_diffusivity_mm2_per_s": null, "isochoric_heat_capacity_MJ_per_m3_K": 2.92, "heat_carriers": null, "frequency_below_which_heat_is_carried_cm-1": {"50%": 58, "90%": 190}, "percent_of_heat_by_frequency_cm-1": {"0 to 50": 30, "50 to 100": 47, "100 to 150": 9, "150 to 200": 4, "200 to 250": 3, "250 to 300": 1, "300 to 350": 1, "over 350": 4}, "percent_of_heat_by_branch": {"1": 20, "2": 30, "3": 22, "4": 2, "5": 1, "6": 1, "7 to 240": 25}, "modes_that_carry_the_most_heat": [{"branch": 3, "at": "q = (1/5, 1/5, 0)", "equivalent_wavevectors": 12, "frequency_cm-1": 59, "speed_km_per_s": 7.2, "lifetime_ps": 7.0, "percent_of_heat": 18.9}, {"branch": 2, "at": "q = (1/5, 1/5, 0)", "equivalent_wavevectors": 12, "frequency_cm-1": 33, "speed_km_per_s": 4.1, "lifetime_ps": 18, "percent_of_heat": 15.5}, {"branch": 1, "at": "q = (1/5, 1/5, 0)", "equivalent_wavevectors": 12, "frequency_cm-1": 30, "speed_km_per_s": 3.6, "lifetime_ps": 14, "percent_of_heat": 9.3}, {"branch": 2, "at": "q = (2/5, 1/5, 1/5)", "equivalent_wavevectors": 24, "frequency_cm-1": 54, "speed_km_per_s": 3.7, "lifetime_ps": 6.5, "percent_of_heat": 6.9}, {"branch": 1, "at": "q = (2/5, 1/5, 1/5)", "equivalent_wavevectors": 24, "frequency_cm-1": 51, "speed_km_per_s": 3.4, "lifetime_ps": 4.7, "percent_of_heat": 4.1}, {"branch": 1, "at": "q = (2/5, 0, 0)", "equivalent_wavevectors": 6, "frequency_cm-1": 45, "speed_km_per_s": 3.7, "lifetime_ps": 8.7, "percent_of_heat": 2.6}, {"branch": 2, "at": "q = (2/5, 0, 0)", "equivalent_wavevectors": 6, "frequency_cm-1": 45, "speed_km_per_s": 3.7, "lifetime_ps": 8.7, "percent_of_heat": 2.6}, {"branch": 7, "at": "q = (2/5, 1/5, 1/5)", "equivalent_wavevectors": 24, "frequency_cm-1": 99, "speed_km_per_s": 4.1, "lifetime_ps": 1.7, "percent_of_heat": 2.2}], "heat_capacity_weighted_anharmonic_linewidth_percent_of_frequency": 4.6, "cubic_forces_at_classical_thermal_displacements_percent_of_harmonic": 15, "four_phonon_percent_of_heat_carrying_phonons_scattering": null, "tunnelling_percent_of_conductivity": null}, "structure": {"cell": {"a": 11.95}, "sites": [["Sc", "24c", 0.125, 0, 0.25], ["Ga", "16a", 0, 0, 0], ["Ga", "24d", 0.375, 0, 0.25], ["O", "96h", 0.0242, 0.0596, 0.6519]], "relaxed_in": "r²SCAN", "starting_structure": "a calculated one from the Alexandria database"}, "ground_state": {"method": "r²SCAN", "program": "dft", "energy_above_hull_meV_per_atom": 51, "magnetic_order": "none"}, "notes_on_the_results": {"notes": ["The isotopes' scattering is by Tamura's formula, with each atom's density of modes from our own sum over 4,166 wavevectors, in place of phono3py's widths.", "The bulk crystal's conductivity isn't settled, since in the relaxation-time approximation it changes by 15% between a coarser mesh of phonons and this one. That goes for the figures that rest on it too, and the value in grains and the shares of the heat are only rough.", "The conductivity would be 5% higher without four-phonon scattering, and unchanged in the relaxation-time approximation.", "Our own correction for the longest sound waves, which phono3py's mesh samples poorly, gives 13% of the conductivity.", "The grains' walls are taken to scatter every phonon. The conductivity in grains includes 1.1 W/(m K) of tunnelling, which was calculated again with the walls' scattering added to the modes' widths.", "Tunnelling isn't calculated again for the mean values without four-phonon scattering and with one isotope of each element, but is held at 1.1 W/(m K).", "By the fitted force constants, the lowest optical mode at Γ is 87 cm⁻¹, with 66% of its kinetic energy on Ga (43% on Ga2 and 23% on Ga1) and 28% on O; and the lowest mode of the waves that double the cell, at H, is 54 cm⁻¹, with 76% of its kinetic energy on O and 22% on Ga (22% on Ga2). A mode can be low because its atoms are heavy, so these shares needn't show which atom is held most loosely.", "At 300 K its phonons are strongly damped. Heat then also shifts their frequencies, which is left out, and can change the value by a third or more.", "A separate calculation of its harmonic spectrum, by frozen waves, found no imaginary mode at its own wavevectors."]}, "run_times": {"this_property": ["Drawing of randomly displaced supercells: 6 s on 4 vCPUs (Intel Xeon).", "r²SCAN single point, 10 runs: from 3 s (320 atoms, 1 k-point) to 5 s (400 atoms, 2 k-points) on one H100 GPU, summing to 41 s.", "r²SCAN single point, 10 runs: from 72 s (240 atoms, 2 k-points) to 6.9 min (400 atoms, 1 k-point) on 4 vCPUs, summing to 30 min.", "r²SCAN single point, 2 runs (400 atoms, 2 k-points): 1.8 to 3.9 min each on 16 vCPUs.", "r²SCAN DFPT permittivity and Born charges with their ground state (80 atoms, 3×3×3 k-mesh, further k-points of its own for the field's response): 5 s on one H100 GPU.", "phono3py and FourPhonon, phonon Boltzmann transport with three-phonon scattering and randomly sampled four-phonon processes, after a fit of force constants to given forces (80 atoms, 125 three-phonon q-points): 12 min on 60 vCPUs (Intel Xeon).", "Together these used 15 vCPU-hours and 46 s of an H100."]}}